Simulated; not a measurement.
{"reaction": "[TaCl5]2 → 2 TaCl5", "what": "Splitting the dimer of tantalum pentachloride, in the gas", "about": "Each species is calculated as one uncharged molecule in vacuum, in its lowest form found, whatever its form in a real solid, liquid or vapour. Molecules are chosen to fill series, and some have never been made.", "series": ["Splitting the dimer of MCl5, in the gas", "Splitting the dimer of TaZ5, in the gas"], "method": {"program": "The DFT code, in Gaussian basis sets, with all electrons and scalar relativity (X2C).", "structures": "Shapes, conformers and spins were searched with the learned potential OrbMol-v2. The lowest few of each spin were then relaxed in PBE0-D3(BJ), which also gave the harmonic vibrations. That used x2c-TZVPPall on C and H, and the energies' basis on other atoms.", "energies": "Single points on those structures, each with a search for lower electronic states, in x2c-TZVPPall (quadruple zeta from K on) with added diffuse functions, and with no counterpoise correction. Open shells are unrestricted, and so is a singlet where that lowers it. Each species has the spin that is lowest in ωB97M-V, which is the main method. ωB97M(2) is a double hybrid.", "CCSD(T)": "On restricted Hartree–Fock orbitals, in x2c-TZVPPall, plus MP2's change on going to x2c-QZVPPall with added diffuse functions. Hf to Hg instead have cc-pwCVTZ-PP and cc-pwCVQZ-PP, with core potentials. The valence is correlated, with any shells just under it, and the rest is frozen. It isn't extrapolated to a complete basis.", "thermal_terms": "An ideal gas at 1 bar, of rigid rotors with PBE0-D3(BJ)'s unscaled harmonic vibrations. The entropy of modes under about 100 cm⁻¹ is damped by Grimme's formula. Only one conformer counts, so entropies and free energies of floppy molecules are rough. All the methods share these terms, and the spin–orbit shift.", "charges_and_bond_orders": "Intrinsic charges and spin populations come from the DFT code's own form of intrinsic atomic orbitals, and bond orders are Wiberg–Mayer indices in similar orbitals.", "spin_orbit_coupling": "Its shift is that of self-consistent two-component PBE0, in a triple-zeta basis with spin–orbit core potentials on heavy atoms. A light degenerate radical has its first-order lowering instead, and a free F, Cl or Br atom has its hydride's shift plus that lowering (an atom's from the DFT code's built-in PBE atom)."}, "check_against_measurements": "This reaction counts as unchecked, as the check had too few cases like it. On 20 measured enthalpies of splitting dimers (halides of Li, Na, K, Al, Ga, In, Sn and Fe, and Al2Me6), ωB97M-V is off by a mean of 5 kJ/mol (3.1%), and passes the marks that were set beforehand.", "check_of_the_search": "Of 139 random reactions that were searched again, with 2.5 times the effort and other random starts, 0 of 263 species and 2 of 32 saddles came out over 4 kJ/mol lower. The largest fall in a barrier was 41 kJ/mol (13%). The reaction enthalpies moved by a mean of 0.1 kJ/mol (0.04%). That leaves out 1 whose repeat hadn't ended.", "products_less_reactants": {"enthalpy_at_298_K_kJ_per_mol": {"ωB97M-V": 64.1, "PBE0-D3(BJ)": 58.1, "r²SCAN-D4": 49.3, "ωB97M(2)": 74.7, "CCSD(T)": 67.8}, "agreement": "The 5 values agree on its sign. They span 25 kJ/mol, or 40% of ωB97M-V's.", "its_parts_kJ_per_mol": {"ωB97M-V electronic energy": 69.9, "spin–orbit shift": -1.0, "PBE0-D3(BJ) zero-point energy": -3.0, "heating to 298 K": -1.8}, "PBE0-D3(BJ)_entropy_at_298_K_J_per_mol_K": 185, "ωB97M-V_Gibbs_energy_at_1_bar_kJ_per_mol": {"298 K": 9, "500 K": -31, "700 K": -69}, "D3(BJ)_dispersion's_part_of_PBE0's_value_kJ_per_mol": 36.7}, "ceilings_on_the_rate": {"method": "A rough ceiling, as no path was searched: the equilibrium constant, times the rate at which the two products would rejoin if every collision of hard spheres 5 Å across did so, and at most kT/h. A barrier to rejoining, a change of spin or the need to line up makes the real rate lower, perhaps by powers of ten. It's the forward rate alone, in the high-pressure limit, so a small molecule at a reactor's pressure can be far slower, and a surface far faster. The rates aren't checked against measurements, and an error of 10 kJ/mol changes one 8-fold at 300 °C. The methods share their entropies, whose error can be tenfold too, and isn't in the spread.", "200 °C": {"log10_of_the_rate_per_s": {"ωB97M-V": 12.0, "PBE0-D3(BJ)": 12.6, "r²SCAN-D4": 13.0, "ωB97M(2)": 10.8, "CCSD(T)": 11.5}, "spread_across_methods_in_powers_of_ten": 2.2, "at the cap that kT/h sets": ["r²SCAN-D4"], "in_ωB97M-V": {"set_by": "the products' parting", "ΔH_kJ_per_mol": 61, "log10_of_the_prefactor_of_exp(−ΔH/RT)_per_s": 18.7}}, "300 °C": {"log10_of_the_rate_per_s": {"ωB97M-V": 13.1, "PBE0-D3(BJ)": 13.1, "r²SCAN-D4": 13.1, "ωB97M(2)": 12.2, "CCSD(T)": 12.8}, "spread_across_methods_in_powers_of_ten": 0.9, "at the cap that kT/h sets": ["ωB97M-V", "PBE0-D3(BJ)", "r²SCAN-D4"]}, "400 °C": "In every method it's at the cap that kT/h sets, 10^13.1 per s, so the energies don't limit it."}, "species": [{"species": "[TaCl5]2", "name": "tantalum pentachloride dimer", "formula": "Cl10Ta2", "spin": "singlet", "starts_relaxed": {"by the learned potential": 40, "by DFT, until clearly higher": 1}, "in_PBE0-D3(BJ)": {"bonds_to_the_centre": [{"ligand": "Cl", "count": 2, "binds": "bridging", "distances_Å": {"Ta–Cl": [2.55, 2.55]}, "sum_of_those_bonds'_orders": 0.92, "ligand's_intrinsic_charge_e": -0.31}, {"ligand": "Cl", "count": 4, "distances_Å": {"Ta–Cl": 2.259}, "bond_order": 1.1, "relaxed_force_constant_N_per_m": 268, "ligand's_intrinsic_charge_e": -0.2}, {"ligand": "Cl", "count": 4, "distances_Å": {"Ta–Cl": 2.301}, "bond_order": 0.98, "relaxed_force_constant_N_per_m": 232, "ligand's_intrinsic_charge_e": -0.27}], "angles_degrees": {"Cl–Ta–Cl": [78, 86, 90, 94, 102, 168, 169]}, "distance_between_the_centres_Å": 3.955, "bond_order_between_the_centres": 0.0, "centre's_charge_e": {"intrinsic": 1.26, "Bader": 2.64}, "dipole_moment_D": 0.0, "highest_filled_level_eV": -9.09, "orbital_gap_eV": 5.09, "zero_point_energy_kJ_per_mol": 37.4, "entropy_at_298_K_J_per_mol_K": 612, "strongest_harmonic_infrared_bands_[cm⁻¹,km/mol]": [[143, 35], [256, 137], [362, 103], [389, 259], [405, 269]], "atoms_Å": "Ta 0.000 0.000 0.000; Cl 1.003 1.300 -1.952; Cl -2.071 0.611 -0.665; Cl 0.334 1.922 1.219; Cl -0.444 -1.252 1.828; Cl 0.072 -1.819 -1.407; Ta 3.498 0.890 -1.618; Cl 2.495 -0.409 0.334; Cl 5.569 0.279 -0.953; Cl 3.164 -1.032 -2.837; Cl 3.942 2.142 -3.445; Cl 3.426 2.709 -0.211"}}, {"species": "TaCl5", "name": "tantalum pentachloride", "formula": "Cl5Ta", "spin": "singlet", "starts_relaxed": {"by the learned potential": 16, "by DFT, until clearly higher": 3}, "in_PBE0-D3(BJ)": {"bonds_to_the_centre": [{"ligand": "Cl", "count": 3, "distances_Å": {"Ta–Cl": 2.264}, "bond_order": 1.07, "relaxed_force_constant_N_per_m": 247, "ligand's_intrinsic_charge_e": -0.23}, {"ligand": "Cl", "count": 2, "distances_Å": {"Ta–Cl": 2.313}, "bond_order": 0.95, "relaxed_force_constant_N_per_m": 227, "ligand's_intrinsic_charge_e": -0.3}], "angles_degrees": {"Cl–Ta–Cl": [90, 120, 180]}, "centre's_charge_e": {"intrinsic": 1.3, "Bader": 2.6}, "dipole_moment_D": 0.01, "highest_filled_level_eV": -9.15, "orbital_gap_eV": 5.49, "zero_point_energy_kJ_per_mol": 17.2, "entropy_at_298_K_J_per_mol_K": 399, "strongest_harmonic_infrared_bands_[cm⁻¹,km/mol]": [[140, 9], [166, 10], [371, 182], [409, 194]], "atoms_Å": "Ta 0.000 0.000 0.000; Cl -1.525 -1.192 -1.175; Cl 1.696 -1.302 -0.883; Cl 0.947 1.844 -0.910; Cl -1.696 1.304 0.880; Cl 0.581 -0.656 2.087"}}], "notes_on_the_results": {"remarks": ["The dimer is bridged by 2 Cl."]}, "run_times": ["search over shapes, conformers and spins, with the learned potential OrbMol-v2, 2 runs (6 to 12 atoms): 17 to 77 s each on 4 vCPUs (AMD EPYC).", "PBE0-D3(BJ) relaxations and vibrations, in the DFT code (12 atoms): 408 s on 16 vCPUs (AMD EPYC).", "single points in four functionals, with PBE0's charges and bond orders, in the DFT code (12 atoms): 124 s on 16 vCPUs (AMD EPYC).", "PBE0-D3(BJ) relaxations and vibrations, in the DFT code (6 atoms): 386 s on 4 vCPUs (AMD EPYC).", "single points in four functionals, with PBE0's charges and bond orders, in the DFT code (6 atoms): 61 s on 4 vCPUs (AMD EPYC).", "PBE0 single points without and with spin–orbit coupling, in the DFT code (12 atoms): 48 s on 8 vCPUs (AMD EPYC).", "CCSD(T) in a triple-zeta basis, and MP2 in a quadruple-zeta one, in the DFT code (12 atoms): 64 s on one H200.", "PBE0 single points without and with spin–orbit coupling, in the DFT code (6 atoms): 8 s on 4 vCPUs (AMD EPYC).", "CCSD(T) in a triple-zeta basis, and MP2 in a quadruple-zeta one, in the DFT code (6 atoms): 49 s on 16 vCPUs (AMD EPYC)."]}